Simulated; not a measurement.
{"formula": "SnNbSe2", "space_group": "R-3m", "property": "relaxed structure and formation energy", "method": {"name": "r²SCAN", "program": "dft", "known_error": "On compounds other than oxides and halides in our tests, it missed measured formation enthalpies by 0.06 eV per atom and volumes by 1.6% on average. Its competing phases and elements may have used any of our builds. Put on one zero, their energies agreed within 0.13 meV per atom in nine of ten, but about one magnetic run in fifty ended in another state."}, "notes": ["A learned potential took the relaxation's first steps, and DFT finished it. No distortion of lower symmetry was looked for, except any that an order of spins or orbitals brings, so the crystal may be unstable against one.", "The values with spin–orbit coupling rest on a further run, with no atom moved. All the others leave it out.", "The hull is built from a list of measured and predicted phases of these elements, in the same method. Most of those were relaxed by a learned potential and then loosely by DFT, which in a few left the potential's cell as it was.", "In our tests the cohesive energies of 22 transition metals missed by 0.4 eV per atom on average, and a compound carries its elements' errors in proportion.", "The states at the Fermi level are averaged over about 0.1 eV.", "The formation energy is relative to grey Sn, bcc Nb and trigonal Se."], "structure": {"cell": {"a": 3.445, "c": 27.932}, "sites": [["Sn", "3a", 0, 0, 0], ["Nb", "3b", 0, 0, 0.5], ["Se", "6c", 0, 0, 0.1065]], "relaxed_in": "r²SCAN", "before_relaxation": {"source": "a calculated one from the Alexandria database", "space_group": "R-3m", "cell": {"a": 3.436, "c": 28.255}, "sites": [["Sn", "3a", 0, 0, 0], ["Nb", "3b", 0, 0, 0.5], ["Se", "6c", 0, 0, 0.106]]}}, "values": {"formation_energy_eV_per_atom": -0.649, "energy_above_hull_meV_per_atom": 130, "cohesive_energy_eV_per_atom": 4.34, "band_gap_eV": 0.0, "states_at_fermi_level_per_eV_per_atom": 0.38, "unenhanced_sommerfeld_coefficient_mJ_per_K2_per_mol_of_atoms": 0.91, "density_g_per_cm3": 6.41, "volume_Å3_per_atom": 23.92, "magnetic_order": "none", "formation_energy_with_spin_orbit_eV_per_atom": -0.647, "band_gap_with_spin_orbit_eV": 0.0, "states_at_fermi_level_with_spin_orbit_per_eV_per_atom": 0.39, "dimensions_of_bonding": 3, "is_polar": false, "nearest_neighbours_Å": {"Nb–Se": 2.6, "Sn–Se": 2.97}, "neighbours": {"Sn": "2 Se at 2.97 Å (180° apart) and 6 Sn at 3.44 Å", "Nb": "6 Se at 2.60 Å and 6 Nb at 3.44 Å [NbSe₆ octahedron, angles 83 to 97°]", "Se": "3 Nb at 2.60 Å and 1 Sn at 2.97 Å"}, "lowest_mixture_of_other_formulas": [{"formula": "SnNb3Se6", "space_group": "P6_3/mcm", "share_of_atoms": 0.833, "formation_energy_eV_per_atom": -0.935, "structure_is_by_analogy": true}, {"formula": "Sn", "share_of_atoms": 0.167}], "energy_above_that_mixture_meV_per_atom": 130}, "notes_on_the_results": {"notes": ["Through its 6 Se, Nb shares edges with 6 Nb. That count leaves out Sn.", "Another structure of this formula, one built by analogy with a form of SnNbS₂, in space group P6_3/mmc, lies 107 meV per atom below the crystal. That structure has a formation energy of −0.756 eV per atom and 23.6 Å³ per atom, and is listed with 8 atoms in its primitive cell. On its own mesh of k-points, that structure's gap is zero in r²SCAN.", "No lower state came from starting with parallel or opposed spins. The first, coarse run had moments, which died in the relaxation."]}, "run_times": {"relaxation_and_ground_state": ["The learned potential PET-MAD, first guess at the structure, which DFT may not use (4 atoms): 9 s on 4 vCPUs (AMD EPYC).", "r²SCAN single point, 7 runs: from 2 s (4 atoms, 400 k-points, light settings) to 9 s (8 atoms, 200 k-points, spin-polarised, light settings) on 4 vCPUs, summing to 37 s.", "r²SCAN single point, 2 runs (8 atoms, spin-polarised, light settings): 4 s (200 k-points) and 4 s (216 k-points) on 16 vCPUs (AMD EPYC).", "r²SCAN relaxation, 2 runs (4 atoms, 432 k-points, spin-polarised, 5 steps): 10 s each on 4 vCPUs (AMD EPYC).", "r²SCAN relaxation (4 atoms, 2,700 k-points, 5 steps): 8 s on 16 vCPUs (AMD EPYC).", "r²SCAN single point with band energies (4 atoms, 578 k-points, bands at 267 k-points): 8 s on 4 vCPUs (AMD EPYC).", "r²SCAN single point with density of states (4 atoms, 2,000 k-points): 14 s on 4 vCPUs (AMD EPYC).", "r²SCAN+SOC single point with density of states (4 atoms, 2,000 k-points): 9 s on 16 vCPUs (AMD EPYC).", "Together these used 13 vCPU-minutes."]}}